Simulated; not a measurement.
{"formula": "RuGa", "space_group": "Pm-3m", "property": "relaxed structure and ground state", "method": {"name": "r²SCAN0", "program": "dft", "in_general": "The crystal is relaxed with density functional theory in a plane-wave PAW code, using r²SCAN0, a hybrid of r²SCAN with a quarter of exact exchange, with spin. DFT starts from a learned potential's guess (PET-MAD or PET-OMat) where that lies near the starting structure, and from the starting structure too where the guess goes far. A few collinear magnetic orders are tried wherever a moment survives, and the relaxation keeps the starting symmetry unless such an order lowers it. All this is at 0 K, for perfectly ordered crystals, without zero-point energy, spin–orbit coupling, a Hubbard U or long-range dispersion forces. Here r²SCAN relaxes each crystal first and searches its magnetic orders. r²SCAN0 then relaxes it again on a coarser k-mesh, and its energy is corrected to the usual mesh by the change that r²SCAN shows between the two. In HSE06, where we tested it, that leaves an error of about 2 meV per atom in an insulator, and up to 20 in a metal. Where both functionals give a crystal no moments and a gap of over 0.15 eV, and r²SCAN shows that the coarser mesh displaces its structure, that is corrected in the same way."}, "notes": ["r²SCAN0 began from r²SCAN's result, and ran on a coarser k-mesh. Its energy is corrected to the usual mesh by the change that r²SCAN shows between the two, which in a metal leaves it uncertain by 5 to 20 meV per atom."], "values": {"volume_Å3_per_atom": 13.18, "density_g_per_cm3": 10.76, "formation_energy_eV_per_atom": -0.502, "band_gap_eV": 0.0, "magnetic_order": "ferromagnetic", "net_spin_moment_μB_per_formula_unit": 0.22, "largest_atomic_spin_moment_μB": 0.22}, "structure": {"cell": {"a": 2.976}, "sites": [["Ru", "1a", 0, 0, 0], ["Ga", "1b", 0.5, 0.5, 0.5]], "relaxed_in": "r²SCAN0", "starting_structure": "a measured one from the Crystallography Open Database", "before_relaxation": {"space_group": "Pm-3m", "cell": {"a": 3.01}, "sites": [["Ru", "1a", 0, 0, 0], ["Ga", "1b", 0.5, 0.5, 0.5]]}}, "measured": ["Measured at an unlisted temperature: a = 3.010 Å (Monatshefte für Chemie 94, 838, 1963; COD 1523920). The relaxed volume is 3.4% smaller."], "notes_on_the_results": {"notes": ["Relaxed RuGa: space group Pm-3m, 2 atoms in the primitive cell, 13.18 Å³ per atom, 10.76 g/cm³", "Neighbours: Ru has 8 Ga at 2.58 Å and 6 Ru at 2.98 Å. Ga has 8 Ru at 2.58 Å and 6 Ga at 2.98 Å.", "Formation energy: −0.502 eV per atom, from hcp Ru (space group P6_3/mmc) and α-Ga (space group Cmce).", "Magnetism: ferromagnetic, with a net moment of 0.22 μB per formula unit (μ₀M = 0.096 T). The moments within atomic spheres, whose radii are about 0.4 of each atom's shortest bond and so grow with it, are Ru 0.22 μB. r²SCAN gives smaller moments or none. These came from a start with parallel high spins in r²SCAN0. Opposed spins of that size weren't tried, so they may lie lower.", "r²SCAN had relaxed the crystal to 13.48 Å³ per atom.", "Band gap (r²SCAN0): none, so it is a metal."]}, "run_times": {"this_calculation": ["r²SCAN single point, 14 runs: from 2 s (2 atoms, 2,048 k-points, light settings) to 35 s (4 atoms, 1,024 k-points, spin-polarised, light settings) on 4 vCPUs, summing to 2.4 min.", "r²SCAN relaxation, 4 runs (2 atoms): from 6 s (3,456 k-points, 3 steps) to 70 s (8,788 k-points, spin-polarised, 4 steps) on 4 vCPUs (Intel Xeon), summing to 2.5 min.", "r²SCAN0 single point, 3 runs (2 atoms, 1,458 k-points): from 40 s to 1.8 min (spin-polarised) on 16 vCPUs (AMD EPYC), summing to 3.4 min.", "r²SCAN0 relaxation, 2 runs (2 atoms, 1,458 k-points): 2.8 min (4 steps) and 5.2 min (spin-polarised, 5 steps) on 16 vCPUs (AMD EPYC).", "Together these used 3.4 vCPU-hours."]}}